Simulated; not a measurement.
{"formula": "BaPtZnSn2", "space_group": "P4/nmm", "property": "vacancy", "of": {"defect": "Ba vacancy", "charge": 0}, "method": {"name": "r²SCAN supercell, relaxed in a fixed cell", "program": "dft", "known_error": "In 25 pure metals the vacancy's energy was 0.3 eV from the measured one on average and up to 1.1 eV off; no alloy or metallic compound was checked, and of magnetic compounds only two oxides, whose O vacancies were 0.3 and 0.9 eV too high."}, "notes": ["It is in a supercell of 50 atoms that repeats every 10.6 Å.", "In the compound the chemical potential of Ba is at most its element's, and wherever it is lower, the vacancy costs less by as much.", "The values leave out spin–orbit coupling."], "values": {"formation_energy_with_its_atom_put_in_its_element_eV": 3.75, "the_same_with_no_atom_moved_eV": 3.93, "element_as": "bcc Ba (space group Im-3m)", "change_of_net_moment_muB": 0.0}, "structure": {"origin_choice": 2, "cell": {"a": 4.729, "c": 11.114}, "sites": [["Ba", "2c", 0.25, 0.25, 0.2479], ["Pt", "2c", 0.25, 0.25, 0.6196], ["Zn", "2a", 0.75, 0.25, 0], ["Sn", "2b", 0.75, 0.25, 0.5], ["Sn", "2c", 0.25, 0.25, 0.8629]], "relaxed_in": "r²SCAN", "starting_structure": "a guess, made by putting other elements into another crystal's structure, and relaxing or resizing it with learned potentials"}, "ground_state": {"method": "r²SCAN", "program": "dft", "energy_above_hull_meV_per_atom": 0, "magnetic_order": "none"}, "notes_on_the_results": {"notes": ["Relaxing moves the nearest atoms: 8 Sn by 0.10 Å inwards on average; 4 Zn by 0.06 Å inwards; 5 Pt by 0.03 Å outwards on average.", "A learned potential (PET-OMat) gave DFT its first guess, and found no other low minimum by pushing the atoms around this vacancy."]}, "run_times": {"this_property": ["The learned potential PET-OMat, relaxations of a supercell with a vacancy (49 atoms, 1 defect position): 28 s on 16 vCPUs (Intel Xeon).", "r²SCAN relaxation in a fixed cell, 2 runs (18 k-points, 4 steps): 66 s (49 atoms) and 77 s (50 atoms) on 16 vCPUs (AMD EPYC).", "r²SCAN single point, 5 runs: from 45 s (10 atoms, 600 k-points) to 3.8 min (49 atoms, 120 k-points) on 16 vCPUs, summing to 9.4 min.", "r²SCAN single point (10 atoms, 90 k-points): 20 s on 4 vCPUs (Intel Xeon).", "Together these used 3.3 vCPU-hours.", "Its runs, timed or not, include those on the perfect crystal, but not any shared ones behind its element's energy."]}}